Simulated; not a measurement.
{"formula": "Li2PbCeBr8", "space_group": "P-1", "property": "relaxed structure and formation energy", "method": {"name": "r²SCAN+rVV10", "program": "dft", "known_error": "On compounds with a large volume per atom in our tests, it missed measured formation enthalpies by 0.06 eV per atom and volumes by 1.7% on average. Its competing phases and elements may have used any of our builds. Put on one zero, their energies agreed within 0.13 meV per atom in nine of ten, but about one magnetic run in fifty ended in another state."}, "notes": ["A learned potential took the relaxation's first steps, and DFT finished it. No distortion of lower symmetry was looked for, except any that an order of spins or orbitals brings, so the crystal may be unstable against one.", "The values with spin–orbit coupling rest on a further run, with no atom moved. All the others leave it out. In our tests on four compounds of Pb, formation energies lay 0.12 eV per atom below measured enthalpies on average without the coupling, and 0.03 below with it.", "The hull is built from a list of measured and predicted phases of these elements, in the same method. Most of those were relaxed by a learned potential and then loosely by DFT, which in a few left the potential's cell as it was.", "Without spin–orbit coupling, which lowers free atoms of Tl, Pb, Bi and Po, the cohesive energy is too high.", "A label such as Br1 counts that element's sites, in the structure's order.", "The formation energy is relative to bcc Li, fcc Pb, fcc Ce and solid Br₂.", "Our list of phases has no other structure of this formula, so none was compared.", "r²SCAN leaves the 4f electron of trivalent Ce at the Fermi level, which can make an insulator a metal. A partly filled 4f shell has several states in r²SCAN, and a calculation can end in one that is up to 0.1 eV per atom above the lowest."], "caution": "Some of these results are doubtful; see the notes after them.", "values": {"formation_energy_eV_per_atom": -1.533, "energy_above_hull_meV_per_atom": 42, "cohesive_energy_eV_per_atom": 3.41, "band_gap_eV": 0.82, "gap_is_direct": true, "least_direct_gap_eV": 0.82, "density_g_per_cm3": 4.4, "volume_Å3_per_atom": 31.47, "magnetic_order": "none", "formation_energy_with_spin_orbit_eV_per_atom": -1.51, "band_gap_with_spin_orbit_eV": 0.74, "least_direct_gap_with_spin_orbit_eV": 0.74, "dimensions_of_bonding": 3, "is_polar": false, "nearest_neighbours_Å": {"Li–Br": 2.49, "Ce–Br": 2.75, "Pb–Br": 2.97}, "neighbours": {"Li": "4 Br at 2.49 to 2.61 Å [LiBr₄, with angles of 99 to 132°]", "Pb": "6 Br (2 at 2.97, 2 at 3.03 and 2 at 3.07 Å) [PbBr₆ octahedron, angles 80 to 100°]", "Ce": "6 Br (2 at 2.75, 2 at 2.78 and 2 at 2.86 Å) [CeBr₆ octahedron]", "Br1": "1 Li at 2.61 Å, 1 Ce at 2.86 Å and 1 Pb at 3.07 Å", "Br2": "1 Ce at 2.78 Å and 1 Pb at 3.03 Å", "Br3": "1 Li at 2.54 Å and 1 Ce at 2.75 Å", "Br4": "2 Li at 2.49 and 2.50 Å (81° apart) and 1 Pb at 2.97 Å"}, "shortest_distances_of_other_pairs_Å": {"Li–Li": 3.24}, "lowest_mixture_of_other_formulas": [{"formula": "Li2CeBr6", "space_group": "P-31c", "share_of_atoms": 0.75, "formation_energy_eV_per_atom": -1.749, "structure_is_by_analogy": true}, {"formula": "PbBr2", "space_group": "Pnma", "share_of_atoms": 0.25, "formation_energy_eV_per_atom": -1.055, "structure_is_from": "the Materials Project"}], "energy_above_that_mixture_meV_per_atom": 42}, "structure": {"cell": {"a": 6.756, "b": 6.885, "c": 8.737, "alpha": 71.99, "beta": 90.07, "gamma": 78.34}, "sites": [["Li", "2i", 0.4572, 0.349, 0.1741], ["Pb", "1a", 0, 0, 0], ["Ce", "1b", 0, 0, 0.5], ["Br", "2i", 0.0942, 0.2695, 0.2008], ["Br", "2i", 0.1231, 0.2366, 0.6734], ["Br", "2i", 0.3822, 0.7524, 0.542], ["Br", "2i", 0.4165, 0.7372, 0.0696]], "relaxed_in": "r²SCAN+rVV10", "before_relaxation": {"source": "a calculated one from the Alexandria database", "space_group": "P-1", "cell": {"a": 7.028, "b": 7.277, "c": 8.906, "alpha": 72.64, "beta": 89.89, "gamma": 78.29}, "sites": [["Li", "2i", 0.4587, 0.3553, 0.1718], ["Pb", "1a", 0, 0, 0], ["Ce", "1b", 0, 0, 0.5], ["Br", "2i", 0.1202, 0.2368, 0.2101], ["Br", "2i", 0.1225, 0.2194, 0.6767], ["Br", "2i", 0.3626, 0.749, 0.5556], ["Br", "2i", 0.3946, 0.7282, 0.063]]}}, "notes_on_the_results": {"notes": ["Through its 4 Br, Li shares an edge with 1 Li, and corners with 3 Pb and 2 Ce. Through its 6 Br, Pb shares edges with 2 Ce, and corners with 6 Li. Through its 6 Br, Ce shares edges with 2 Pb, and corners with 4 Li.", "No moments survive from a start with parallel spins.", "The band gap is direct, at the zone-boundary point k = (0, 0, 0.5). The conduction bands are as low at the zone-boundary point k = (0.5, 0.5, 0), to within 0.01 eV. Here k is in the reciprocal axes of the conventional cell.", "Spin–orbit coupling narrows the gap in r²SCAN+rVV10 little, if at all. In our tests on such compounds of Pb, Bi or Po, that gap was typically 20 to 30% narrower than HSE06's, which may itself be too wide.", "Its Ce comes out tetravalent, with no moment, which is doubtful in a compound without N, O, F or Cl: in our tests Ce was trivalent in all 30 such compounds that had a gap and a measured structure, though most of their formulas ask for that. So the real crystal, if it exists, may have moments on Ce, and then a narrower gap or none, whatever the method's usual error."]}, "run_times": {"relaxation_and_ground_state": ["The learned potential PET-MAD, first guess at the structure, which DFT may not use (12 atoms): 12 s on 4 vCPUs (Intel Xeon).", "r²SCAN+rVV10 single point, 3 runs (12 atoms): from 7 s (24 k-points, spin-polarised) to 18 s (144 k-points) on 16 vCPUs (Intel Xeon), summing to 38 s.", "r²SCAN+rVV10 single point (12 atoms, 40 k-points): 20 s on 4 vCPUs (Intel Xeon).", "r²SCAN+rVV10 relaxation (12 atoms, 48 k-points, 6 steps): 19 s on 16 vCPUs (Intel Xeon).", "r²SCAN+rVV10 single point with band energies, 2 runs (12 atoms, 72 k-points): 11 s (bands at 195 k-points) and 17 s (bands at 30 k-points) on 16 vCPUs.", "r²SCAN+rVV10+SOC single point with band energies (12 atoms, 40 k-points, bands at 12 k-points): 35 s on 16 vCPUs (Intel Xeon).", "Together these used 34 vCPU-minutes."]}}